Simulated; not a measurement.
{"formula": "MgSiP2", "space_group": "Pna2_1", "property": "point defect", "of": {"defect": "Si on Mg's site"}, "method": {"name": "DD-RSH-CAM supercell at one k-point, with the atoms held where r²SCAN left them after a search in PBEsol, and corrected for its size", "program": "VASP 6.6.1, with our DFT code for the band gap and the permittivities, and pydefect 0.10.1 for the correction"}, "notes": ["Charges from +2 to 0 were calculated, in a supercell of 64 atoms whose images lie 12.2 Å apart. There, at one mean-value k-point, away from Γ, VASP relaxed eleven defect structures with PBEsol, and then, with r²SCAN, the best at each charge that the defect held. A relaxation stops, often at its first step in the second functional, once it is predicted to gain under 4 meV more in the first or 8 meV in the second, and that gain is counted. One that runs out of steps may have up to 50 meV left. The size correction (after Kumagai and Oba) uses a static permittivity of 9.7 to 10.4 by axis.", "Only the nearest neighbours are listed, so longer bonds may be left out.", "The remaining notes are on the crystal's structure and ground state.", "The gap in r²SCAN is typically 20 to 30% too narrow, by our tests."], "caution": "Some of these results are doubtful; see the notes after them.", "structure": {"cell": {"a": 6.574, "b": 8.04, "c": 6.349}, "sites": [["Mg", "4a", 0.0881, 0.1205, 0], ["Si", "4a", 0.0694, 0.626, 0.0038], ["P", "4a", 0.0524, 0.6072, 0.3593], ["P", "4a", 0.1029, 0.1458, 0.3997]], "relaxed_in": "r²SCAN", "starting_structure": "a calculated one from the Alexandria database"}, "values": {"host_band_gap_eV": 2.72, "stable_charges": [2, 1, 0], "further_charges_may_be_stable": true, "transition_levels": [{"charges": "+2/+1", "above_valence_band_eV": 1.39, "below_conduction_band_eV": 1.33}, {"charges": "+1/0", "above_valence_band_eV": 1.67, "below_conduction_band_eV": 1.05}]}, "ground_state": {"method": "r²SCAN", "program": "our DFT code", "energy_above_hull_meV_per_atom": 0, "magnetic_order": "none"}, "notes_on_the_results": {"notes": ["VASP then ran DD-RSH-CAM on three of the defect's structures and on the perfect cell, with the atoms held. Those are the states that were stable in r²SCAN or might become so, and the hybrid hasn't tested any other charge. The valence-band top is the perfect cell's highest level, moved by r²SCAN's step from its k-point to the true top, and the gap of 2.7 eV is DD-RSH-CAM's by our DFT code. DD-RSH-CAM's share of exact exchange falls from 100% at short range to 13% at long range, which is the inverse of the crystal's electronic permittivity, and is half way between at 0.4 Å.", "As the Fermi level rises through the gap, the defect's charge goes from +2 to +1, then 0. (+2/+1) lies 1.39 eV above the valence-band top and 1.33 eV below the conduction-band bottom. (+1/0) lies 1.67 eV above the valence-band top and 1.05 eV below the conduction-band bottom. No negative state was found to be stable in the gap.", "Counting from the valence-band top, the study from r²SCAN's energies, in HSE06's gap of 2.5 eV, has (+2/+1) at 1.30 eV; (+1/0) at 1.63 eV. That puts (+2/+1) 1.25 eV and (+1/0) 0.91 eV below HSE06's conduction-band bottom.", "At a charge of +2, it has 4 P at 2.31 to 2.37 Å, where Mg had 4 P at 2.53 to 2.56 Å. At a charge of +1, with one unpaired electron and 48% of the atoms' spin on one Si and one P, it has 4 P at 2.32 to 2.40 Å, where Mg had 4 P at 2.53 to 2.56 Å. At a charge of 0, it has 4 P at 2.37 to 2.47 Å, where Mg had 4 P at 2.53 to 2.56 Å.", "No run was made at a negative charge, since the search stops where PBEsol shows no level of the defect's own for more electrons, so such a state isn't ruled out.", "Another form of this crystal is 2 meV per atom lower, so this one may be unstable to a distortion that this supercell can't hold."], "on_the_method": {"known_error": "This sort of defect wasn't checked systematically, but donors' levels deeper than 0.1 eV were 0.4 eV from measured ones on average, and anion vacancies' 0.2 eV."}}, "run_times": {"this_property": ["Our DFT code, r²SCAN DFPT permittivity and Born charges with their ground state (16 atoms, 48 k-points, 180-point k-mesh for the density and further k-points of its own for the field's response): 44 s on 16 vCPUs (AMD EPYC).", "Our DFT code, RPA@r²SCAN dielectric matrix at one q-point with its ground state (16 atoms, 2 k-points, 1,400 empty bands, 150 eV screening cutoff): 30 s on 16 vCPUs (AMD EPYC).", "Our DFT code, DD-RSH-CAM single point (16 atoms, 36 k-points): 94 s on 16 vCPUs (AMD EPYC).", "Our DFT code, DD-RSH-CAM's screened stand-in single point with band energies (16 atoms, 36 k-points, bands at 6 k-points): 2.0 min on 16 vCPUs (AMD EPYC).", "Our DFT code, r²SCAN single point (16 atoms, 36 k-points): 12 s on 4 vCPUs (AMD EPYC).", "Our DFT code, HSE06 single point with band energies (16 atoms, 36 k-points, bands at 6 k-points): 2.0 min on 16 vCPUs (AMD EPYC).", "Our DFT code, r²SCAN single point with band energies (16 atoms, 64 k-points, bands at 4 k-points): 15 s on 4 vCPUs (AMD EPYC).", "Our DFT code, r²SCAN DFPT Γ-point phonons, permittivity and Born charges with their ground state (16 atoms, 48 k-points, 180-point k-mesh for the density and further k-points of its own for the field's response): 90 s on 16 vCPUs (AMD EPYC).", "pydefect, finite-size charge corrections, 10 runs: 2 to 3 s each on 4 vCPUs, summing to 21 s.", "Its runs, timed or not, include those on the perfect crystal, and the semilocal search for the defect's structures."]}}